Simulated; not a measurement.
{"material": "amorphous C₇₀H₃₀ at 2.425 g/cm³", "nominal_atomic_percent": {"C": 70.0, "H": 30.0}, "how_its_cells_were_made": "Learned potentials (NEPs) cooled 6 melts of about 127 atoms (starting temperature 4000 K) at 8.8 to 140 K/ps, at the stated density. Of several coolings of each, the amorphous one of lowest energy was annealed by the learned potential PET-MAD. The amorphous ones were 5 from NEP89. VASP, in r²SCAN+rVV10 without spin, then relaxed each glass's atoms at 0 K. Springs hindered gas molecules from forming while it was hot. The density is an input. So fast a quench leaves far more dangling bonds than a real film has, and the composition may really crystallise or unmix.", "remarks": ["Some of these results are doubtful; see the notes after them."], "cell": "Number 5 of 5. One cell's values scatter about the glass's.", "atoms_in_the_cell": {"C": 88, "H": 38}, "structure": {"method": "A learned potential's quench, last relaxed in r²SCAN+rVV10 by our DFT code.", "cubic_cell_side_angstrom": 9.086, "positions_angstrom": {"C": [[1.57, 4.27, 0.51], [7.25, 3.32, 5.78], [6.41, 8.63, 0.94], [7.58, 0.23, 3.78], [6.06, 4.05, 2.85], [7.75, 8.47, 0.35], [1.98, 4.49, 3.97], [8.8, 0.17, 1.1], [5.73, 6.81, 8.66], [8.67, 8.99, 6.49], [8.01, 7.0, 0.25], [1.21, 1.61, 6.96], [0.82, 0.25, 7.03], [1.55, 0.25, 2.78], [7.24, 1.14, 2.67], [3.1, 5.07, 4.43], [3.51, 2.37, 6.17], [3.45, 6.17, 8.28], [0.04, 7.69, 4.63], [7.0, 6.23, 8.88], [1.76, 8.25, 7.33], [1.9, 3.06, 3.98], [8.88, 5.08, 6.34], [7.1, 4.76, 8.79], [8.44, 7.54, 6.02], [3.01, 3.36, 7.26], [5.81, 5.35, 3.5], [4.09, 7.93, 0.94], [7.47, 2.3, 0.6], [8.17, 2.3, 6.14], [3.54, 3.52, 1.91], [4.8, 1.18, 3.78], [0.48, 2.56, 3.76], [4.99, 1.92, 6.22], [2.96, 2.41, 4.84], [4.58, 6.85, 4.81], [0.33, 8.5, 2.26], [2.35, 7.23, 3.59], [7.57, 4.68, 5.9], [5.45, 1.23, 7.48], [4.96, 0.37, 2.62], [3.9, 8.67, 2.11], [0.12, 6.44, 0.78], [0.39, 2.66, 6.54], [0.13, 6.44, 6.68], [6.21, 8.23, 5.58], [0.78, 4.07, 6.55], [2.32, 5.77, 7.46], [1.74, 6.39, 2.51], [4.79, 6.09, 7.95], [5.37, 7.9, 0.4], [7.87, 0.92, 6.02], [0.4, 2.26, 2.26], [3.39, 6.41, 4.26], [6.8, 0.45, 5.11], [3.11, 6.91, 0.47], [0.75, 7.15, 1.77], [2.05, 4.45, 7.02], [1.73, 1.57, 2.05], [0.47, 5.13, 0.32], [4.51, 1.42, 8.62], [5.89, 2.85, 5.45], [1.34, 7.37, 4.63], [2.79, 8.56, 3.06], [8.29, 1.5, 1.66], [4.84, 8.08, 5.3], [7.54, 3.79, 0.81], [5.67, 1.44, 4.91], [6.02, 4.15, 8.0], [1.02, 5.23, 3.19], [1.35, 6.8, 7.23], [5.62, 5.82, 4.75], [3.62, 1.9, 3.8], [5.91, 6.45, 2.55], [8.51, 4.31, 8.88], [2.73, 4.5, 1.17], [3.17, 0.95, 8.21], [6.19, 0.35, 2.01], [6.45, 5.7, 5.97], [3.02, 8.68, 7.62], [5.41, 5.13, 7.03], [2.57, 1.94, 7.29], [8.54, 8.41, 3.55], [2.78, 2.46, 2.72], [4.84, 3.94, 1.95], [2.91, 5.91, 1.59], [6.98, 7.19, 5.95], [7.42, 4.24, 2.19]], "H": [[0.2, 5.61, 3.8], [3.79, 4.47, 4.98], [0.26, 1.68, 4.34], [0.46, 3.2, 1.74], [0.57, 4.61, 2.45], [7.83, 2.04, 8.7], [3.87, 8.04, 7.55], [6.45, 1.52, 7.73], [6.44, 1.97, 0.66], [4.08, 8.81, 5.53], [1.93, 1.47, 1.01], [5.52, 0.15, 7.31], [3.75, 3.63, 7.98], [6.35, 3.23, 7.57], [3.17, 9.02, 3.95], [6.11, 3.25, 3.54], [5.75, 6.16, 1.55], [1.71, 6.9, 5.5], [4.96, 4.69, 1.19], [7.71, 8.84, 8.4], [5.31, 7.29, 2.85], [6.94, 6.83, 2.63], [4.43, 2.44, 8.95], [7.71, 5.28, 2.23], [2.54, 0.89, 9.09], [5.28, 3.59, 4.96], [4.64, 4.64, 6.46], [4.85, 0.9, 0.4], [1.42, 3.28, 0.1], [2.15, 7.41, 0.35], [5.25, 3.89, 8.72], [8.83, 3.51, 8.26], [0.52, 0.35, 0.38], [8.08, 3.73, 2.85], [3.8, 5.93, 2.2], [8.88, 3.31, 4.11], [1.27, 0.54, 3.78], [6.82, 2.04, 3.05]]}}, "density": {"method": "It's an input.", "g_per_cm3": 2.42}, "pressure": {"method": "The static pressure at that density, in r²SCAN+rVV10 by our DFT code.", "known_error": "It was within 1.5 GPa of VASP's in 19 films. It depends on the quench, and isn't a prediction of a deposited film's stress.", "caution": "Some of these results are doubtful; see the notes after them.", "gpa": 17.9, "notes_on_the_results": {"caution": ["At this density the quenched network is strongly compressed, so the values below aren't those of a film that is free of stress."]}}, "thermal_conductivity": {"method": "Calculated by the harmonic theory of Allen and Feldman, in r²SCAN+rVV10 without spin, by our plane-wave PAW DFT code. That relaxed the cell's atoms again at its volume, to 0.003 eV/Å, and found its force constants by perturbation theory, at 500 eV and the k-point (¼, ¼, ¼). They were interpolated to 4×4×4 wavevectors. The long-ranged forces of the Born charges are left out in this cell, where the filled and empty levels at that k-point, which may be a defect's, lie within 0.5 eV, and the levels there are smeared by 0.05 eV. A mode's diffusivity sums its couplings to the others by the heat flux, and we gave that sum's delta function a Gaussian's standard deviation of 2.8 meV, which is four spacings of the lower half of the modes. The modes have Bose–Einstein statistics, and the structure is frozen at every temperature. Anharmonicity, the long free paths of sound waves, any electrons' heat and a film's interfaces are left out.", "known_error": "It failed its check, and can read far too low. For 17 films of silicon nitride, silicon and carbon at room temperature, it gave a median 0.7 of the measured value, and 0.4 to 1.0 for eight in ten. It told them apart no better than one constant does. Hydrogenated silicon came out at a third of the measured value, and a bulk diamond-like carbon at under a tenth. Three carbon films read 0.8 to 1.5 at room temperature, and 0.4 to 0.9 at 100 K.", "cautions": ["Some of these results are doubtful; see the notes after them."], "at_300_k_w_per_m_k": 1.72, "along_x_y_and_z_at_300_k_w_per_m_k": [2.04, 2.1, 1.02], "by_temperature_w_per_m_k": {"100 K": 0.447, "150 K": 0.803, "200 K": 1.15, "250 K": 1.46, "300 K": 1.72, "400 K": 2.13, "500 K": 2.41, "600 K": 2.61}, "notes_on_the_results": {"cautions": ["In this cell, halving or doubling the Gaussian changes the value at 100 K by 27%."]}}, "notes_on_the_results": {"remarks": ["1 of the 6 melts ended with crystallites or stacked layers, and is left out."]}, "run_times": ["r²SCAN+rVV10 relaxation, perturbation theory and Allen–Feldman sums in our DFT code (126 atoms): 366 s on 16 vCPUs (AMD EPYC)."]}